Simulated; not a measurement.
{"formula": "Mg5Ag12Al2", "space_group": "C2/m", "property": "electric field gradients and quadrupole couplings", "method": {"name": "r²SCAN", "program": "dft", "known_error": "In our tests on 74 crystals, 83 quadrupole couplings of various elements lay typically 10% from the measured ones, and within 25% four times in five, though small ones can be far off."}, "notes": ["The gradients are for atoms at rest. Vzz is the tensor's principal value of largest size. A coupling is the size of eQVzz/h, for the isotope's tabulated quadrupole moment Q (Stone, IAEA, INDC(NDS)-0833, 2021). A site's number counts its element's sites in the structure's order."], "caution": "Some of these results are doubtful; see the notes after them.", "values": {"sites": {"Mg1": {"Vzz_1e21_V_per_m2": -1.51, "asymmetry": 0.12, "isotope": "25Mg", "quadrupole_coupling_size_MHz": 7.27, "highest_NQR_line_MHz": 2.18}, "Mg2": {"Vzz_1e21_V_per_m2": -0.59, "asymmetry": 0.17, "isotope": "25Mg", "quadrupole_coupling_size_MHz": 2.85, "highest_NQR_line_MHz": 0.851}, "Mg3": {"Vzz_1e21_V_per_m2": -1.24, "asymmetry": 0.47, "isotope": "25Mg", "quadrupole_coupling_size_MHz": 5.96, "highest_NQR_line_MHz": 1.72}, "Ag1": {"Vzz_1e21_V_per_m2": 5.56, "asymmetry": 0.12}, "Ag2": {"Vzz_1e21_V_per_m2": -1.21, "asymmetry": 0.44}, "Ag3": {"Vzz_1e21_V_per_m2": 4.24, "asymmetry": 0.95}, "Ag4": {"Vzz_1e21_V_per_m2": 6.88, "asymmetry": 0.86}, "Al": {"Vzz_1e21_V_per_m2": -0.62, "asymmetry": 0.49, "Vzz_axis": "at 43° to its shortest bond (to Ag)", "isotope": "27Al", "quadrupole_coupling_size_MHz": 2.19, "highest_NQR_line_MHz": 0.63}}}, "structure": {"cell": {"a": 13.199, "b": 7.683, "c": 6.714, "beta": 90.37}, "sites": [["Mg", "2a", 0, 0, 0], ["Mg", "4i", 0.2396, 0, 0.0687], ["Mg", "4i", 0.3024, 0, 0.5145], ["Ag", "4i", 0.0937, 0, 0.3907], ["Ag", "4i", 0.4443, 0, 0.1877], ["Ag", "8j", 0.1222, 0.2995, 0.1583], ["Ag", "8j", 0.1557, 0.1863, 0.7415], ["Al", "4h", 0, 0.3005, 0.5]], "relaxed_in": "r²SCAN", "starting_structure": "a calculated one from the Alexandria database"}, "ground_state": {"method": "r²SCAN", "program": "dft", "energy_above_hull_meV_per_atom": 52, "magnetic_order": "none"}, "notes_on_the_results": {"notes": ["At Al, a coarser mesh of k-points changes the gradient by 15%.", "By Löwdin's projections, Al's p orbital along the axis of Vzz holds 1.05 electrons, and the two across it 0.96 each on average. These counts move charge from anions to cations, so they compare only between sites with like neighbours, and to about 0.03 electron. In our tests an imbalance of under 0.2 electron followed the gradient poorly.", "At Mg1, Mg2, Mg3, Ag1, Ag2, Ag3 and Ag4, a coarser mesh of k-points may change the gradient by up to a quarter, or by 0.04 × 10²¹ V/m² where it is small.", "Where the asymmetry is near 1, Vzz's sign and axis say little."]}, "run_times": {"this_property": ["r²SCAN single point with electric field gradients, 2 runs (19 atoms): 31 s (256 k-points) and 34 s (600 k-points) on 16 vCPUs.", "r²SCAN single point (19 atoms, 256 k-points): 25 s on 16 vCPUs (AMD EPYC).", "Together these used 24 vCPU-minutes."]}}